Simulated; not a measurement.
{"formula": "CsPbF3", "space_group": "R3c", "property": "Pockels effect", "method": {"name": "r²SCAN perturbation theory for χ⁽²⁾, the Raman tensors, the Born charges and the vibrations at Γ, in a clamped cell at 0 K and at low optical frequency", "program": "The DFT code, with our own scripts for combining those by Veithen, Gonze and Ghosez's formula", "known_error": "In our tests on ten bulk crystals with gaps over 1.5 eV in r²SCAN, a main entry was typically 16% from the measured one and 0.6 to 1.3 times it, but three or four times off against films of AlN and GaN, and other entries were rougher."}, "notes": ["r is in Voigt's notation, with x along a and z along c. Symmetry gives the entries that aren't listed, and all change sign in the inverted crystal.", "Each largest value is over all polarisations of the light and directions of the field. The field's sense, which isn't given, is the one that makes r positive, and its parts' signs follow that.", "A field E changes the refractive index n by −n³rE/2.", "Where a cation has a lone pair, as Pb, Bi and Sn can, r²SCAN can greatly overstate the polar distortion, as it did in PbTiO₃ and Sn₂P₂S₆.", "The values leave out spin–orbit coupling.", "The remaining notes are on the crystal's structure and ground state.", "Without spin–orbit coupling, the gap in r²SCAN of a halide of Tl or Pb is typically about 10% too narrow.", "With spin–orbit coupling a gap in r²SCAN is usually too narrow, so it needn't be nearer the real one than the gap without."], "structure": {"cell": {"a": 6.911, "c": 16.019}, "sites": [["Cs", "6a", 0, 0, 0], ["Pb", "6a", 0, 0, 0.2495], ["F", "18b", 0.04, 0.4622, 0.008]], "relaxed_in": "r²SCAN", "starting_structure": "a measured one from the Crystallography Open Database"}, "values": {"largest_r_pm_per_V": 9.41, "largest_n3r_pm_per_V": 43.6, "largest_n3r_over_the_permittivity_along_the_field_pm_per_V": 3.2, "of_the_largest_r": {"light_polarised": "at θ = 60° from z and φ = −30° from x", "field": "at θ = 60° from z and φ = −30° from x", "electrons_part_pm_per_V": -0.23, "ions_part_pm_per_V": 9.64, "clamped_permittivity_along_the_field": 13.8, "vibrations_that_give_most": [{"frequency_cm-1": 159, "part_pm_per_V": 4.82, "kinetic_energy": "87% on F and 13% on Pb"}, {"frequency_cm-1": 197, "part_pm_per_V": 2.05, "kinetic_energy": "87% on F and 13% on Pb"}]}, "of_the_largest_n3r_over_the_permittivity": {"light_polarised": "at θ = 61° from z and φ = −30° from x", "field": "at θ = 49° from z and φ = −30° from x", "refractive_index": 1.668, "r_pm_per_V": 9.24, "electrons_part_pm_per_V": -0.27, "ions_part_pm_per_V": 9.51, "clamped_permittivity_along_the_field": 13.4, "vibrations_that_give_most": [{"frequency_cm-1": 159, "part_pm_per_V": 4.2, "kinetic_energy": "87% on F and 13% on Pb"}, {"frequency_cm-1": 197, "part_pm_per_V": 2.71, "kinetic_energy": "87% on F and 13% on Pb"}]}, "r_pm_per_V": {"r51": 5.1, "r22": 5.0, "r13": 5.0, "r33": 3.66}, "electrons_parts_pm_per_V": {"r51": -0.2, "r22": 0.15, "r13": -0.2, "r33": -0.86}, "ions_parts_pm_per_V": {"r51": 5.3, "r22": 4.85, "r13": 5.2, "r33": 4.52}, "refractive_indices_for_light_polarised": {"across c": 1.667, "along c": 1.67}}, "measured": ["Measured on CsPbF3 (Pm-3m): refractive index 1.599 (powder, at 589 nm, grain immersion)."], "ground_state": {"method": "r²SCAN", "program": "dft", "energy_above_hull_meV_per_atom": 0, "magnetic_order": "none"}, "notes_on_the_results": {"notes": ["The electrons' response keeps r²SCAN's own gap, which is about 4.1 eV on its k-mesh, though a mesh can miss the band edges. The cell is clamped, as above its acoustic resonances, so the part that a piezoelectric strain adds is left out.", "The product n³r is largest for about the same light and field as r."]}, "run_times": {"this_property": ["r²SCAN DFPT Raman tensors and χ⁽²⁾ with their ground state (10 atoms, 3×3×3 k-mesh, 4×4×4 k-mesh for the density and further k-points of its own for the field's response): 98 s on 16 vCPUs (Intel Xeon).", "r²SCAN DFPT Γ-point phonons, permittivity and Born charges with their ground state (10 atoms, 50 k-points, further k-points of its own for the field's response): 18 s on 16 vCPUs (AMD EPYC).", "Together these used 31 vCPU-minutes."]}}